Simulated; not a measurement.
{"material": "amorphous Al₇₆Zr₁₈Si₆ oxide", "nominal_atomic_percent": {"Al": 29.01, "O": 61.83, "Si": 2.29, "Zr": 6.87}, "how_its_cells_were_made": "The learned potential PET-MAD-S 1.6 cooled 6 melts of about 99 atoms (starting temperature 2900 to 3300 K) at 65 to 73 K/ps, with its pressure corrected to DFT's, to 45% of their starting temperature, and then to 300 K in a few ps. VASP, in r²SCAN+rVV10 without spin, then relaxed each glass's atoms and volume at 0 K. Springs kept the hot anions from pairing. So fast a quench leaves more disorder than a real glass has, and the composition may really crystallise or unmix.", "cell": "Number 1 of 6. One cell's values scatter about the glass's.", "atoms_in_the_cell": {"Al": 30, "O": 63, "Si": 2, "Zr": 7}, "structure": {"method": "A learned potential's quench, last relaxed in r²SCAN+rVV10 by our DFT code.", "cubic_cell_side_angstrom": 10.285, "positions_angstrom": {"Al": [[1.24, 6.49, 7.83], [0.98, 3.24, 9.27], [3.49, 2.37, 5.37], [6.69, 8.42, 10.08], [2.68, 5.04, 0.95], [9.23, 3.26, 3.87], [0.26, 10.25, 9.9], [0.89, 2.34, 1.47], [3.78, 1.54, 2.42], [5.85, 5.41, 10.1], [3.38, 9.98, 4.89], [1.9, 4.91, 3.88], [3.6, 5.69, 8.48], [7.8, 0.88, 9.55], [7.18, 6.71, 7.63], [3.63, 9.49, 0.06], [0.96, 0.66, 3.97], [6.76, 4.5, 5.29], [1.49, 7.8, 0.02], [9.19, 9.1, 1.84], [10.05, 5.77, 0.27], [8.25, 3.91, 9.01], [1.82, 3.95, 6.81], [9.23, 5.25, 6.26], [2.53, 8.0, 3.0], [2.72, 8.8, 7.83], [8.5, 1.25, 2.26], [9.86, 8.89, 7.23], [7.48, 6.1, 2.39], [10.08, 6.4, 3.42]], "O": [[2.01, 1.65, 2.64], [7.2, 4.66, 3.48], [6.05, 3.21, 6.35], [4.56, 2.51, 3.86], [5.65, 7.74, 7.37], [2.73, 8.41, 1.26], [4.16, 9.64, 8.6], [6.97, 4.1, 10.12], [3.53, 3.06, 7.05], [4.04, 5.47, 10.24], [7.35, 0.81, 6.3], [2.3, 1.08, 5.22], [1.15, 8.16, 7.12], [1.89, 9.49, 9.39], [9.91, 0.24, 2.79], [9.58, 2.71, 2.12], [5.19, 4.84, 8.22], [8.28, 2.22, 8.47], [8.41, 7.92, 7.04], [5.14, 2.26, 8.86], [4.7, 2.95, 1.37], [5.94, 5.85, 1.58], [6.75, 6.81, 9.4], [8.29, 5.23, 7.79], [0.65, 5.35, 6.6], [9.15, 6.45, 4.98], [4.53, 0.08, 3.32], [3.33, 6.1, 6.73], [2.34, 3.78, 5.11], [7.66, 2.19, 3.6], [7.32, 10.1, 3.07], [1.84, 3.57, 0.6], [0.18, 4.6, 3.66], [4.19, 7.72, 3.67], [6.21, 9.1, 5.16], [3.97, 0.86, 0.66], [4.66, 0.86, 5.87], [6.95, 9.73, 8.9], [9.71, 10.28, 8.3], [9.82, 4.2, 9.78], [3.63, 8.83, 6.23], [0.67, 2.73, 7.54], [6.93, 7.31, 3.56], [5.2, 8.76, 0.67], [2.06, 4.7, 8.51], [0.12, 6.86, 9.18], [0.13, 8.76, 0.64], [0.76, 1.62, 10.13], [9.12, 5.97, 1.79], [9.49, 8.08, 3.26], [4.97, 5.04, 4.7], [2.7, 7.23, 8.86], [2.0, 9.41, 3.87], [1.57, 6.66, 3.66], [6.63, 1.38, 0.53], [9.63, 9.81, 5.71], [8.52, 3.81, 5.54], [7.63, 8.29, 1.27], [10.13, 1.95, 4.8], [8.86, 0.39, 0.6], [6.73, 6.1, 6.01], [3.16, 4.84, 2.63], [1.38, 6.19, 0.91]], "Si": [[5.05, 3.33, 7.61], [5.18, 1.94, 0.18]], "Zr": [[5.81, 8.71, 2.64], [4.77, 6.94, 5.62], [5.65, 9.74, 7.19], [8.24, 8.31, 4.89], [5.17, 4.38, 2.86], [6.32, 1.01, 4.55], [9.32, 1.49, 6.62]]}}, "density": {"method": "The volume that VASP's r²SCAN+rVV10 gave after the learned potential's quench.", "known_error": "It was 4% from the measured density (root mean square) in 45 oxide glasses and dense films.", "g_per_cm3": 3.83}, "thermal_conductivity": {"method": "Calculated by the harmonic theory of Allen and Feldman, in r²SCAN+rVV10 without spin, by our plane-wave PAW DFT code. That relaxed the cell's atoms again at its volume, to 0.003 eV/Å, and found its force constants by perturbation theory, at 500 eV and Γ. They were interpolated to 4×4×4 wavevectors, with the long-ranged forces of the Born charges. A mode's diffusivity sums its couplings to the others by the heat flux, and we gave that sum's delta function a Gaussian's standard deviation of 1.5 meV, which is four spacings of the lower half of the modes. The modes have Bose–Einstein statistics, and the structure is frozen at every temperature. Anharmonicity, the long free paths of sound waves, any electrons' heat and a film's interfaces are left out.", "known_error": "It usually reads low, and it failed its check on films. For about 55 bulk oxide glasses at room temperature, it gave a median 0.8 of the measured value, and 0.65 to 1.1 for eight in ten. About a quarter of those were measured as diffusivities, which we multiplied by our own heat capacities. For 19 oxide and nitride films the median was 0.8 too, but that range was 0.5 to 1.6, and it predicted the changes between one laboratory's films no better than assuming none. In–Zn and In–Ga–Zn oxides read 0.45 to 0.75, and no oxide of Hf or Zr could be checked. Other temperatures are nearly unchecked, and the cold values can be much lower still, as Si₃N₄'s was at 100 K.", "at_300_k_w_per_m_k": 1.37, "along_x_y_and_z_at_300_k_w_per_m_k": [1.36, 1.34, 1.41], "by_temperature_w_per_m_k": {"100 K": 0.511, "150 K": 0.817, "200 K": 1.06, "250 K": 1.24, "300 K": 1.37, "400 K": 1.54, "500 K": 1.64, "600 K": 1.7}}, "dielectric_response": {"method": "Perturbation theory in r²SCAN+rVV10 by our DFT code, on a shifted 2×2×2 mesh, with the ions' part from the harmonic modes at Γ. One soft mode can dominate that part in a cell.", "known_error": "These weren't themselves checked against measurements. In 356 oxide cells both constants were a median 2% above those of a method in VASP, whose static constant erred by about 25% against measured oxides. That one was 1.6 to 1.8 times too high for five of nine films with much La or Zr, and only 0.4 to 0.6 of the four highest measured constants, those of Nb₂O₅, SrTa₂O₆, LaLuO₃ and a bismuth borate.", "electronic_dielectric_constant": 3.27, "static_dielectric_constant": 11.0, "mean_born_charges_e": {"Al": 2.9, "O": -2.0, "Si": 3.42, "Zr": 4.54}}, "run_times": ["r²SCAN+rVV10 relaxation, perturbation theory with a field and Allen–Feldman sums in our DFT code (102 atoms): 410 s on 16 vCPUs (AMD EPYC)."]}